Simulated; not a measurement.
{"formula": "Rb4AuH3", "space_group": "Pmmm", "property": "Bader charges", "method": {"name": "r²SCAN+rVV10, with Bader's analysis of the density", "program": "our DFT code", "known_error": "In our tests on over 100 crystals, our DFT code's and VASP's mean charges of an element differed by 0.01 e in the median, and by about 0.3 e at most, in perchlorates, where our DFT code's match a calculation with all the electrons."}, "notes": ["A Bader charge is not an oxidation state: in a salt it's usually smaller, and in an alloy it also counts how the atoms share the space.", "Our own script averages the atoms' charges, and gives any maximum of the density on a bond between two like atoms of a non-metal or metalloid to those atoms.", "The values leave out spin–orbit coupling.", "The remaining notes are on the crystal's structure and ground state.", "The gap in r²SCAN+rVV10 is typically 20 to 30% too narrow, by our tests.", "With spin–orbit coupling a gap in r²SCAN+rVV10 is usually too narrow, so it needn't be nearer the real one than the gap without."], "structure": {"cell": {"a": 4.311, "b": 6.395, "c": 8.932}, "sites": [["Rb", "1a", 0, 0, 0], ["Rb", "1c", 0, 0, 0.5], ["Rb", "2t", 0.5, 0.5, 0.284], ["Au", "1e", 0, 0.5, 0], ["H", "1g", 0, 0.5, 0.5], ["H", "2s", 0.5, 0, 0.263]], "relaxed_in": "r²SCAN+rVV10", "starting_structure": "a calculated one from the Alexandria database"}, "values": {"mean_charges_e": {"Rb": 0.78, "Au": -0.79, "H": -0.77}, "mean_basin_volumes_Å3": {"Rb": 31.9, "Au": 46.8, "H": 24.0}}, "ground_state": {"method": "r²SCAN+rVV10", "program": "our DFT code", "energy_above_hull_meV_per_atom": 63, "magnetic_order": "none"}, "run_times": {"this_property": ["Our DFT code, r²SCAN+rVV10 single point with Bader charges (8 atoms, 144 k-points): 22 s on 4 vCPUs (Intel Xeon)."]}}